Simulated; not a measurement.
{"formula": "Be2(BO3)I", "space_group": "R-3c", "property": "refractive index and optical absorption", "method": {"name": "r²SCAN by independent particles, moved to HSE06's gap, without excitons, local fields, phonons or spin–orbit coupling", "program": "dft", "known_error": "In our tests on 54 crystals with direct gaps over 1.2 eV, it missed the refractive index measured below the gap by 3% on average, while Abbe numbers were about a quarter too high, and absorption near the edge was often only half the measured."}, "notes": ["Local fields, which are strong in a molecule or a molecular ion, would lower the index most along its bonds, and can halve the birefringence. If p, d or f levels of I form a band edge, spin–orbit coupling mixes them, which can brighten a weak or forbidden transition, though not one that parity forbids, and can shrink the spread between polarisations.", "The remaining notes are on the crystal's structure and ground state.", "The gap in r²SCAN is typically 20 to 30% too narrow, by our tests.", "With spin–orbit coupling a gap in r²SCAN is usually too narrow, so it needn't be nearer the real one than the gap without."], "caution": "Some of these results are doubtful; see the notes after them.", "values": {"refractive_index_at_long_wavelengths": 1.78, "electronic_permittivity": 3.15, "refractive_index_at_589_nm": 1.81, "refractive_index_at_589_nm_by_polarisation": {"across c": 1.75, "along c": 1.91}, "birefringence_at_long_wavelengths": 0.14, "birefringence_at_589_nm": 0.154, "abbe_number": 36, "onset_of_direct_absorption_at_1_per_μm_eV": 5.06, "onset_above_band_gap_eV": 0.1, "onset_of_direct_absorption_at_10_per_μm_eV": 5.93, "direct_absorption_at_589_nm_per_μm": 0, "efficiency_of_an_ideal_solar_cell_0.5_μm_thick_by_direct_absorption_percent": 0.0}, "structure": {"cell": {"a": 4.448, "c": 35.787}, "sites": [["Be", "12c", 0, 0, 0.0713], ["B", "6a", 0, 0, 0.25], ["O", "18e", 0.3086, 0, 0.25], ["I", "6b", 0, 0, 0]], "relaxed_in": "r²SCAN", "starting_structure": "a guess, made by putting other elements into another crystal's structure, and relaxing or resizing it with learned potentials"}, "ground_state": {"method": "r²SCAN", "program": "dft", "energy_above_hull_meV_per_atom": 0, "magnetic_order": "none"}, "notes_on_the_results": {"notes": ["Every transition is moved up by 0.54 eV, which makes the least direct gap 4.96 eV, as in HSE06. That is also its band gap.", "The transition across r²SCAN's least direct gap, at Γ, is weak: its Kane energy 2|p|²/m is 0.50 eV, as a mean over polarisations (0.75 across c and 0.00 along c). Several states lie at each end, and the Kane energy is summed over those at one end. The first transition at that point whose mean Kane energy is 1 eV or more lies 0.15 eV higher.", "Some polarisation reaches 1 per μm at 5.02 eV, and at 5.27 eV all of them do, a spread of 0.25 eV. By axis, it is first reached at 5.02 eV across c and 5.27 eV along c.", "Up to 12 eV, the mean ε₂, smoothed by 0.1 eV, has peaks of 5.7 at 8.1 eV and 4.6 at 9.1 eV.", "Spin–orbit coupling, which is left out, narrows the least direct gap by 0.36 eV, and may move the onsets by as much.", "The onsets share the error of HSE06's gap. In our tests on crystals other than halides to which it gave 4 to 6 eV, HSE06 missed 14 measured band gaps by 0.4 eV on average, nearly always too narrow, and 28 edges of absorption by as much, either way."]}, "run_times": {"this_property": ["HSE06 single point with band energies (14 atoms, 49 k-points, bands at 4 k-points): 14 s on 16 vCPUs (Intel Xeon).", "r²SCAN single point with independent-particle optics (14 atoms, 100 k-points, 86 bands, k·p interpolation between the k-points): 36 s on 4 vCPUs (Intel Xeon).", "r²SCAN single point with independent-particle optics (14 atoms, 100 k-points, 1 k-point for the optics, 26 empty bands): 13 s on 4 vCPUs (Intel Xeon).", "Together these used 7.0 vCPU-minutes."]}}